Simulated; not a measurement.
{"formula": "Ca(OH)Cl", "space_group": "P6_3mc", "property": "point defect", "of": {"defect": "F on O's site"}, "method": {"name": "HSE06 supercell at one k-point, with the atoms held where r²SCAN left them after a search in PBEsol, and corrected for its size", "program": "VASP 6.6.1, with our DFT code for the band gap and the permittivities, and pydefect 0.10.1 for the correction"}, "notes": ["Charges from +1 to −1 were calculated, in a supercell of 56 atoms whose images lie 10.2 Å apart. There, at one mean-value k-point, away from Γ, VASP relaxed 13 defect structures with PBEsol, and then, with r²SCAN, the best at each charge that the defect held. A relaxation stops, often at its first step in the second functional, once it is predicted to gain under 4 meV more in the first or 8 meV in the second, and that gain is counted. One that runs out of steps may have up to 50 meV left. The size correction (after Kumagai and Oba) uses a static permittivity of 6.2 to 7.0 by axis.", "Only the nearest neighbours are listed, so longer bonds may be left out.", "The remaining notes are on the crystal's structure and ground state.", "The gap in r²SCAN is typically 20 to 30% too narrow, by our tests."], "caution": "Some of these results are doubtful; see the notes after them.", "values": {"host_band_gap_eV": 6.89, "stable_charges": [1, -1], "transition_levels": [{"charges": "+1/-1", "above_valence_band_eV": 4.15, "below_conduction_band_eV": 2.74}]}, "structure": {"cell": {"a": 3.866, "c": 9.81}, "sites": [["Ca", "2b", "1/3", "2/3", 0], ["O", "2a", 0, 0, 0.0667], ["H", "2a", 0, 0, 0.1652], ["Cl", "2b", "1/3", "2/3", 0.3164]], "relaxed_in": "r²SCAN", "starting_structure": "a calculated one from the Materials Project"}, "ground_state": {"method": "r²SCAN", "program": "our DFT code", "energy_above_hull_meV_per_atom": 0, "magnetic_order": "none"}, "notes_on_the_results": {"notes": ["VASP then ran HSE06 on three of the defect's structures and on the perfect cell, with the atoms held. Those are the states that were stable in r²SCAN or might become so, and the hybrid hasn't tested any other charge. The valence-band top is the perfect cell's highest level, moved by r²SCAN's step from its k-point to the true top, and the gap of 6.9 eV is HSE06's by our DFT code.", "As the Fermi level rises through the gap, the defect's charge goes from +1 to −1. (+1/−1) lies 4.15 eV above the valence-band top and 2.74 eV below the conduction-band bottom. It takes more than one electron at once (negative U), and there the charge 0 lies 0.79 eV higher.", "Counting from the valence-band top, the study from r²SCAN's energies, in the same gap, has (+1/−1) at 4.02 eV.", "At a charge of +1, it has 3 Ca at 2.23 to 2.27 Å, where O had 1 H at 0.97 Å and 3 Ca at 2.33 Å (of which 1 H is now 3.05 Å away), and one H atom has moved 3.0 Å away from the defect's site. At a charge of −1, it has 3 Ca at 2.18 to 2.31 Å and 1 H at 2.51 Å, where O had 1 H at 0.97 Å and 3 Ca at 2.33 Å, and lies 0.3 Å off the site, and one H atom has moved 2.3 Å off its site.", "HSE06 often makes so wide a gap too narrow, by a few tenths of an eV or, in the widest, by over 2 eV, so levels may lie further from one edge or both than is given, and one just inside the true gap may be missed."], "on_the_method": {"known_error": "Twenty donors' levels were 0.13 eV from measured ones on average, but the eight deeper than 0.1 eV were 0.3 off and the worst 1.2."}}, "run_times": {"this_property": ["Our DFT code, r²SCAN single point (8 atoms, 108 k-points): 7 s on 4 vCPUs (Intel Xeon).", "Our DFT code, HSE06 single point with band energies (8 atoms, 50 k-points, bands at 1 k-point): 7 s on 16 vCPUs (AMD EPYC).", "Our DFT code, r²SCAN single point with band energies (8 atoms, 192 k-points, bands at 4 k-points): 8 s on 4 vCPUs (Intel Xeon).", "Our DFT code, r²SCAN DFPT Γ-point phonons, permittivity and Born charges with their ground state (8 atoms, 108 k-points, further k-points of its own for the field's response): 23 s on 4 vCPUs (AMD EPYC).", "pydefect, finite-size charge corrections, 13 runs: 1 to 4 s each on 4 vCPUs, summing to 33 s.", "Its runs, timed or not, include those on the perfect crystal, and the semilocal search for the defect's structures."]}}